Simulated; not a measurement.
{"formula": "La2ZnTi2O8", "space_group": "P-4m2", "property": "effective masses", "method": {"name": "r²SCAN without spin–orbit coupling or phonons, as the bare bands' conductivity masses, averaged over each edge's carriers at 300 K", "program": "The DFT code and BoltzTraP2 26.3.1", "known_error": "In our tests against HSE06 with spin–orbit coupling, r²SCAN's mean masses were 8% off for the electrons of 12 semiconductors and 13% off for the holes of nine, which were mostly too light."}, "notes": ["A carrier's mass is the harmonic mean over directions.", "The distance to the next band is the least at one k-point, among the states within 0.1 eV of the edge.", "Values are capped at 50 mₑ. A heavier mass is only rough, and the interpolation's noise can make it far too light.", "The remaining notes are on the crystal's structure and ground state.", "The gap in r²SCAN is typically 20 to 30% too narrow, by our tests."], "caution": "Some of these results are doubtful; see the notes after them.", "structure": {"cell": {"a": 3.69, "c": 12.695}, "sites": [["La", "2g", 0, 0.5, 0.3844], ["Zn", "1a", 0, 0, 0], ["Ti", "2g", 0, 0.5, 0.7942], ["O", "2e", 0, 0, 0.2454], ["O", "2f", 0.5, 0.5, 0.2502], ["O", "2g", 0, 0.5, 0.5741], ["O", "2g", 0, 0.5, 0.9353]], "relaxed_in": "r²SCAN", "starting_structure": "a calculated one from the Materials Project"}, "values": {"electron_mass_mₑ": 0.94, "electron_masses_by_direction_mₑ": {"in the ab plane": 0.63, "along c": "over 50"}, "electron_density_of_states_mass_mₑ": 2.6, "effective_density_of_conduction_states_at_300_K_per_cm3": 1e+20, "conduction_bottom_at": "Z", "distance_to_the_next_conduction_band_eV": 0.0, "hole_mass_mₑ": 2.3, "hole_masses_by_direction_mₑ": {"in the ab plane": 1.5, "along c": "over 50"}, "hole_density_of_states_mass_mₑ": 4.8, "effective_density_of_valence_states_at_300_K_per_cm3": 2.6e+20, "valence_top_at": "M", "distance_to_the_next_valence_band_eV": 0.0}, "ground_state": {"method": "r²SCAN", "program": "dft", "energy_above_hull_meV_per_atom": 90, "magnetic_order": "none"}, "notes_on_the_results": {"notes": ["Electrons, whose edge lies at Z: 0.63 mₑ in the ab plane and over 6800 along c, with a harmonic mean of 0.94. Their density-of-states mass, with all bands and valleys, is 2.58 mₑ. Two bands meet at the edge, to within 5 meV.", "Holes, whose edge lies at M: 1.52 mₑ in the ab plane and over 1300 along c, with a harmonic mean of 2.28. Their density-of-states mass, with all bands and valleys, is 4.80 mₑ. Two bands meet at the edge, to within 5 meV.", "HSE06 puts the conduction bottom at Γ, so the electrons' masses may differ from these."]}, "run_times": {"this_property": ["r²SCAN single point with band energies, 2 runs (13 atoms, 50 k-points): 8 s (bands at 2 k-points) and 13 s (bands at 44 k-points) on 4 vCPUs (AMD EPYC).", "r²SCAN single point with band energies, 4 runs (13 atoms, 50 k-points): from 13 s (bands at 177 k-points) to 25 s (bands at 320 k-points) on 16 vCPUs (AMD EPYC), summing to 78 s.", "BoltzTraP2, band interpolation and Boltzmann transport (13 atoms, 7 bands, 427 irreducible k-points): 6 s on 4 vCPUs (AMD EPYC).", "Together these used 23 vCPU-minutes."]}}